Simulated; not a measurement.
{"formula": "ZnAlSbTe", "space_group": "R3m", "property": "Seebeck coefficient against doping and temperature", "of": {"carriers": "holes"}, "method": {"name": "Boltzmann equation at a constant relaxation time, on HSE06's bands with spin–orbit coupling, as our own script fitted them to its levels and r²SCAN's", "program": "The DFT code and BoltzTraP2 26.3.1"}, "notes": ["Each mass is that of one parabolic band with as many holes and the same conductivity or Seebeck coefficient.", "The values without an axis are for grains of all orientations side by side.", "While one sign of carrier conducts, the coefficient depends on how the relaxation time changes with energy, and not on its length. The second set of values has scattering in proportion to the density of states, which in doped crystals missed measurements by more, nearly always falling short, and sometimes had the wrong sign.", "The highest power factor is sought among the dopings of 10¹⁷ to 10²¹ per cm³ that give the coefficient the carriers' own sign, and leave the Fermi level within 0.5 eV of the gap.", "Doping only moves the Fermi level in the static crystal's bands, which is crude at 10²¹ per cm³. Phonon drag and polarons are left out, and whether the crystal can be so doped or so heated isn't calculated.", "The remaining notes are on the crystal's structure and ground state.", "The gap in r²SCAN+rVV10 is typically 20 to 30% too narrow, by our tests.", "With spin–orbit coupling a gap in r²SCAN+rVV10 is usually too narrow, so it needn't be nearer the real one than the gap without."], "caution": "Some of these results are doubtful; see the notes after them.", "structure": {"cell": {"a": 4.33, "c": 21.197}, "sites": [["Zn", "3a", 0, 0, 0], ["Al", "3a", 0, 0, 0.4969], ["Sb", "3a", 0, 0, 0.1229], ["Te", "3a", 0, 0, 0.6225]], "relaxed_in": "r²SCAN+rVV10", "starting_structure": "a calculated one from the Alexandria database"}, "values": {"net_doping_per_cm3": [1e+18, 1e+19, 1e+20, 1e+21], "seebeck_coefficient_microvolt_per_K": {"300 K": [392, 216, 91, 27], "600 K": [522, 329, 160, 53], "900 K": [591, 395, 212, 79]}, "seebeck_coefficient_with_scattering_by_density_of_states_microvolt_per_K": {"300 K": [297, 126, 48, 9], "600 K": [424, 235, 93, 17], "900 K": [498, 304, 134, 29]}, "seebeck_coefficient_by_axis_microvolt_per_K": {"a": {"300 K": [382, 206, 88, 27], "600 K": [514, 321, 157, 53], "900 K": [586, 390, 209, 79]}, "c": {"300 K": [449, 263, 99, 26], "600 K": [551, 354, 169, 53], "900 K": [606, 409, 218, 81]}}, "conductivity_over_relaxation_time_1e18_per_ohm_m_s": {"300 K": [0.075, 0.7, 6.1, 46], "600 K": [0.064, 0.63, 5.9, 45], "900 K": [0.058, 0.58, 5.5, 43]}, "conductivity_over_relaxation_time_by_axis_1e18_per_ohm_m_s": {"a": {"300 K": [0.095, 0.86, 6.9, 51], "600 K": [0.075, 0.73, 6.6, 50], "900 K": [0.066, 0.66, 6.2, 48]}, "c": {"300 K": [0.035, 0.37, 4.6, 35], "600 K": [0.042, 0.42, 4.4, 35], "900 K": [0.042, 0.42, 4.2, 34]}}, "undoped_seebeck_coefficient_microvolt_per_K": {"900 K": -318}, "undoped_seebeck_coefficient_with_scattering_by_density_of_states_microvolt_per_K": {"900 K": -376}, "undoped_seebeck_coefficient_by_axis_microvolt_per_K": {"a": {"900 K": -290}, "c": {"900 K": -394}}, "undoped_conductivity_over_relaxation_time_1e18_per_ohm_m_s": {"900 K": 7.1e-05}, "undoped_conductivity_over_relaxation_time_by_axis_1e18_per_ohm_m_s": {"a": {"900 K": 7.9e-05}, "c": {"900 K": 5.6e-05}}, "undoped_carriers_of_each_sign_per_cm3": {"900 K": 480000000000000.0}, "fermi_level_below_the_valence_band_top_eV": {"300 K": [-0.05, 0.02, 0.14, 0.44], "600 K": [-0.17, -0.04, 0.11, 0.43], "900 K": [-0.31, -0.13, 0.07, 0.42]}, "conductivity_mass_in_electron_masses": {"300 K": [0.37, 0.4, 0.46, 0.62], "600 K": [0.44, 0.45, 0.48, 0.63], "900 K": [0.49, 0.49, 0.51, 0.65]}, "seebeck_mass_in_electron_masses": {"300 K": [0.45, 0.51, 0.69, 0.89], "600 K": [0.62, 0.64, 0.72, 0.9], "900 K": [0.71, 0.72, 0.76, 0.92]}, "highest_power_factor_over_relaxation_time_1e10_W_per_m_K2_s": {"300 K": 5.1, "600 K": 16, "900 K": 30}, "doping_at_that_power_factor_per_cm3": {"300 K": 8e+19, "600 K": 2e+20, "900 K": 4e+20}, "seebeck_coefficient_at_that_power_factor_microvolt_per_K": {"300 K": 100, "600 K": 113, "900 K": 123}, "gap_of_these_bands_eV": 1.81}, "ground_state": {"method": "r²SCAN+rVV10", "program": "dft", "energy_above_hull_meV_per_atom": 9, "magnetic_order": "none"}, "notes_on_the_results": {"notes": ["The bands are r²SCAN's, corrected by a fit to HSE06's own levels at 56 k-points. Near the edges the fit misses a point that is left out of it by about 7 meV, on average.", "The bands have a gap of 1.81 eV, against a gap of 1.44 eV in r²SCAN with spin–orbit coupling.", "Within 0.3 eV of their top, the valence bands have maxima at Γ (one valley) and at Γ (one valley, 0.06 eV lower).", "The sums count the calculated bands' states within 1.2 eV of the band edges, with BoltzTraP2's limit on the Fermi function's argument (fd._FD_XMAX) set to 60. For the second set, our script finds the mean squared velocity at each energy in bins of 0.005 meV, on up to eight randomly shifted k-meshes.", "BoltzTraP2 interpolated the bands from 380 k-points that symmetry leaves distinct, and misses further points near the edges by about 1 meV. As a check, the sums were repeated with those further points in the interpolation, with other random shifts. That changes the given tables of Seebeck coefficients and conductivities by 2% or less, with a coefficient's size taken as at least 86 μV/K and at most 500.", "The undoped values hang on the gap, and the coefficient above all on the assumption that electrons and holes have the same relaxation time. At 900 K they hold only for a perfect crystal, since a real one's defects can outnumber so few carriers. At 300 and 600 K so few carriers cross the gap that they aren't given."], "on_the_method": {"known_error": "In our only tests with gaps over 1 eV in r²SCAN, on three oxides and TiCoSb, whose gaps reach 2.2 eV, it fell short of all 14 measured coefficients, typically by a third."}}, "run_times": {"this_property": ["r²SCAN single point, 2 runs (4 atoms): 4 s (108 k-points) and 7 s (392 k-points) on 4 vCPUs (Intel Xeon 6975P-C).", "r²SCAN single point with band energies, 2 runs (4 atoms, 108 k-points): 7 s (bands at 68 k-points) and 7 s (bands at 9 k-points) on 4 vCPUs.", "r²SCAN+SOC single point with band energies, 5 runs (4 atoms, 108 k-points): from 11 s (bands at 11 k-points) to 24 s (bands at 48 k-points) on 4 vCPUs (AMD EPYC), summing to 76 s.", "r²SCAN+SOC single point with band energies, 3 runs (4 atoms, 108 k-points): from 11 s (bands at 85 k-points) to 18 s (bands at 152 k-points) on 16 vCPUs, summing to 44 s.", "Gaussian-process model of a hybrid's correction to the bands, 3 runs: 2 to 3 s each on 4 vCPUs (AMD EPYC), summing to 7 s.", "HSE06+SOC single point with band energies, 2 runs (4 atoms, 49 k-points, light settings): 55 s (bands at 20 k-points) and 67 s (bands at 28 k-points) on 16 vCPUs (AMD EPYC).", "BoltzTraP2, band interpolation and Boltzmann transport, 2 runs (4 atoms, 14 bands): 35 s (380 irreducible k-points) and 49 s (416 irreducible k-points) on 4 vCPUs (AMD EPYC).", "BoltzTraP2, band interpolation and search for valleys (4 atoms, 14 bands, 380 irreducible k-points): 20 s on 4 vCPUs (AMD EPYC).", "Together these used 58 vCPU-minutes."]}}